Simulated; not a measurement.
{"formula": "La2CoCuAu", "space_group": "Cmcm", "property": "Bader charges", "method": {"name": "r²SCAN, with Bader's analysis of the density", "program": "our DFT code", "known_error": "In our tests on over 100 crystals, our DFT code's and VASP's mean charges of an element differed by 0.01 e in the median, and by about 0.3 e at most, in perchlorates, where our DFT code's match a calculation with all the electrons."}, "notes": ["A Bader charge is not an oxidation state: in a salt it's usually smaller, and in an alloy it also counts how the atoms share the space.", "Our own script averages the atoms' charges, and gives any maximum of the density on a bond between two like atoms of a non-metal or metalloid to those atoms.", "Electrons between the atoms, as in an electride, count as an atom's unless the density has a maximum there.", "The values leave out spin–orbit coupling.", "The remaining notes are on the crystal's structure and ground state.", "r²SCAN puts the magnetic metals Cr, Fe and Co too low in energy beside many of their compounds, so one that has been made can seem unstable, most of all where that element is among its competing phases.", "r²SCAN can give a metal moments that are too large, or that the real one lacks, and can choose the wrong order."], "caution": "The crystal's structure or ground state is in some doubt; see the notes after the results.", "structure": {"cell": {"a": 7.989, "b": 13.891, "c": 4.357}, "sites": [["La", "8g", 0.2436, 0.119, 0.25], ["Co", "4c", 0, 0.9707, 0.25], ["Cu", "4c", 0, 0.797, 0.25], ["Au", "4c", 0, 0.3128, 0.25]], "relaxed_in": "r²SCAN", "starting_structure": "a calculated one from the Alexandria database"}, "values": {"mean_charges_e": {"La": 1.4, "Co": -0.84, "Cu": -0.51, "Au": -1.45}, "mean_basin_volumes_Å3": {"La": 24.6, "Co": 19.0, "Cu": 18.4, "Au": 34.3}}, "ground_state": {"method": "r²SCAN", "program": "our DFT code", "energy_above_hull_meV_per_atom": 83, "magnetic_order": "ferromagnetic", "kind_of_order_is_decided_in_this_method": false}, "notes_on_the_results": {"notes": ["The remaining notes are on the crystal's structure and ground state.", "The crystal's relaxation moved far from the starting structure.", "The crystal's relaxation began in space group P2_1/m with 10 atoms in the primitive cell, and ended within 0.03 Å of the higher symmetry of space group Cmcm.", "The magnetic order is undecided, since the lowest states are too close to rank with confidence."]}, "run_times": {"this_property": ["Our DFT code, r²SCAN single point with Bader charges (10 atoms, 384 k-points, spin-polarised): 1.8 min on 16 vCPUs (AMD EPYC)."]}}